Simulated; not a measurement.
{"material": "amorphous B₄₄H₃₀Si₂₆ at 1.751 g/cm³", "family": "covalent amorphous films", "design": {"base": "B", "second": "Si", "second_percent": 26, "third": "H", "third_percent": 30, "fourth": null, "fourth_percent": 0, "packing": 82}, "nominal_atomic_percent": {"B": 44.0, "H": 30.0, "Si": 26.0}, "method": "One cell of this glass, which learned potentials quenched from the melt and DFT then relaxed. One cell's values scatter about the glass's. Springs hindered gas molecules from forming while it was hot, and where there is Si they also hinder any O from bonding to C or H. The density is an input. So fast a quench leaves far more dangling bonds than a real film has, and the composition may really crystallise or unmix. VASP then calculated the cells in r²SCAN+rVV10 at one k-point, without spin. A cell counts as relaxed if no force is over 0.15 eV/Å. A learned potential proposes how the ions follow a strain or a field, and directions in which it slides are pinned. That can leave one cell's modulus a fifth too high. The moduli are Voigt's averages, an upper bound. Neighbours are counted within 0.4 Å of the sum of their covalent radii but not across four-membered rings, and their means are over the atoms other than hydrogen. The mean bond length averages each kind of bond's median, and leaves out bonds to hydrogen. The formation energy is from the elements' crystals and molecules, whose runs had their own cutoff and k-meshes, with no correction. The electrons' responses are plain r²SCAN's. The spectrum is of independent electrons on a finer mesh, with the empty bands raised by HSE06's shift. The index is at 633 nm, from ε∞ in a finite field, with that spectrum's dispersion. A defect's absorption can pull a cell's index below √ε∞.", "check_against_measurements": {"summary": "Against measurements on deposited films, at their measured densities, this method's mean error, and its root-mean-square error in a change, were: Young's modulus 15% high and 31% (9 cases, and 4 with no value); index 31% high and 76% (10 cases, and 7 with no value); dielectric constant κ 4% low and 23% (13 cases, and 1 with no value). Over amorphous materials of all sorts, they were 1% high and 2% for 50 bond lengths, and 1% high and 13% for 53 coordination numbers. The index did no better than predicting no change. No formation energy or thermal conductivity was compared.", "properties": {"Young's modulus": {"bar": "missed, with an error in a change of 31%, against a bar of 22% and 143% for predicting no change", "least_change_taken_as_resolved": "37%"}, "dielectric constant κ": {"bar": "missed, with an error in a change of 23%, against a bar of 15% and 40% for predicting no change", "least_change_taken_as_resolved": "27%"}, "mean bond length": {"bar": "missed, with an error in a change of 2.7% among films, against a bar of 2% and 22% for predicting no change", "least_change_taken_as_resolved": "4%"}, "mean coordination number": {"bar": "missed, with an error in a change of 13% (15% among films), against a bar of 10% and 69% for predicting no change", "least_change_taken_as_resolved": "17%"}}, "failed": {"refractive index": "an error in a change of 76%, against a bar of 3.5% and 18% for predicting no change"}}, "atoms_in_the_cell": {"B": 56, "H": 38, "Si": 33}, "density_g_per_cm3": 1.751, "youngs_modulus_gpa": 73.263, "mean_coordination": 5.236, "mean_bond_length_angstrom": 1.945, "formation_energy_ev_per_atom": 0.082, "pressure_gpa": -0.144, "bulk_modulus_gpa": 46.331, "shear_modulus_gpa": 29.627, "hse06_gap_between_levels_at_gamma_ev": 0.56, "failures": ["It gave no response to a field. Its ε∞ was very uneven or far too large, as a level in the gap can make it, and is left out."], "structure_from_the_learned_potential": {"cubic_cell_side_angstrom": 11.42, "positions_angstrom": {"B": [[6.389, 1.697, 0.901], [8.533, 2.024, 2.819], [7.534, 2.538, 11.36], [6.902, 5.119, 1.2], [7.566, 8.179, 4.968], [6.899, 7.972, 6.596], [4.413, 9.599, 9.241], [7.559, 4.863, 2.901], [9.157, 9.648, 6.884], [2.881, 2.139, 1.165], [6.945, 2.062, 3.829], [9.196, 7.439, 5.004], [8.619, 4.84, 1.368], [1.71, 0.29, 2.957], [7.897, 6.736, 5.941], [8.064, 3.37, 3.892], [3.62, 8.942, 7.608], [3.017, 0.417, 7.724], [8.134, 1.447, 1.123], [1.758, 1.488, 4.228], [3.105, 0.573, 1.903], [4.028, 1.971, 2.552], [9.51, 6.813, 6.645], [9.478, 8.146, 7.798], [0.594, 1.67, 2.885], [9.016, 9.203, 5.12], [8.963, 3.117, 0.873], [3.265, 0.77, 3.644], [7.854, 8.872, 7.771], [2.899, 3.372, 2.456], [1.045, 9.756, 8.571], [3.232, 9.464, 10.527], [1.918, 9.28, 6.955], [5.865, 4.302, 2.295], [1.809, 8.67, 9.89], [8.054, 7.113, 7.633], [7.008, 1.137, 2.399], [3.158, 2.496, 3.962], [5.684, 2.42, 2.485], [6.377, 3.698, 3.781], [6.172, 3.529, 0.657], [9.106, 3.768, 2.614], [2.036, 8.218, 8.252], [3.419, 11.118, 9.566], [1.736, 0.034, 8.841], [1.421, 1.095, 1.409], [1.775, 10.376, 10.184], [1.603, 10.953, 7.193], [10.191, 8.39, 6.157], [3.399, 8.22, 9.288], [7.571, 9.545, 6.123], [4.318, 10.702, 7.922], [1.51, 3.08, 3.517], [1.353, 2.877, 1.73], [7.773, 4.225, 0.004], [3.19, 10.449, 6.59]], "H": [[3.955, 7.193, 9.465], [1.348, 1.285, 5.318], [6.931, 10.53, 5.969], [0.976, 1.054, 9.034], [10.052, 2.922, 0.428], [5.466, 10.604, 4.769], [6.498, 6.184, 0.842], [7.309, 5.619, 5.621], [5.631, 0.985, 0.327], [3.902, 0.537, 10.242], [4.935, 2.125, 10.04], [1.106, 7.921, 10.566], [7.413, 9.403, 8.737], [3.281, 2.339, 0.072], [9.661, 6.926, 4.038], [10.207, 4.037, 2.987], [6.818, 11.411, 2.677], [3.669, 11.138, 1.297], [7.573, 2.164, 10.224], [10.23, 5.879, 6.829], [5.206, 3.7, 11.407], [5.536, 9.192, 0.861], [6.89, 8.146, 3.986], [10.12, 8.09, 8.797], [7.651, 5.887, 3.481], [6.733, 1.423, 4.813], [5.421, 11.064, 7.666], [5.549, 9.436, 9.533], [7.704, 6.353, 8.483], [7.917, 4.734, 10.357], [5.748, 7.737, 6.705], [0.737, 0.009, 6.552], [11.291, 9.651, 8.573], [3.783, 2.971, 4.855], [4.236, 8.164, 6.961], [1.563, 7.026, 8.022], [8.749, 0.501, 0.732], [9.409, 5.721, 1.194]], "Si": [[3.995, 10.663, 4.707], [0.396, 7.661, 2.193], [1.034, 6.644, 4.271], [8.774, 3.276, 5.72], [0.484, 11.249, 0.085], [9.527, 0.081, 7.622], [1.083, 9.81, 3.398], [11.24, 4.695, 9.783], [5.945, 4.526, 5.596], [3.989, 5.08, 2.348], [9.949, 10.248, 3.644], [3.397, 8.948, 3.147], [4.538, 3.338, 9.312], [1.568, 6.508, 0.631], [0.669, 8.584, 5.536], [10.3, 1.408, 5.859], [10.174, 1.126, 3.538], [3.838, 6.478, 0.486], [1.077, 4.264, 0.244], [10.098, 3.047, 8.697], [8.105, 2.073, 7.593], [1.648, 5.37, 8.519], [4.166, 5.913, 5.882], [5.913, 3.083, 7.444], [10.856, 3.568, 6.493], [2.574, 4.374, 6.623], [10.747, 0.884, 9.535], [0.94, 4.393, 4.929], [3.059, 4.898, 10.32], [4.097, 8.822, 0.83], [10.739, 9.582, 1.598], [3.353, 6.74, 3.897], [3.587, 2.362, 7.42]]}}, "structure_relaxed_by_dft": {"cubic_cell_side_angstrom": 11.42, "positions_angstrom": {"B": [[6.388, 2.305, 0.853], [8.387, 1.923, 3.001], [7.701, 3.034, 11.336], [6.954, 5.351, 1.384], [7.646, 7.839, 5.094], [7.032, 7.602, 6.751], [4.409, 9.665, 9.224], [7.421, 4.772, 3.021], [9.13, 9.53, 6.922], [2.789, 2.056, 1.099], [6.79, 1.906, 3.773], [9.342, 7.275, 5.113], [8.652, 5.048, 1.678], [1.624, 0.227, 2.923], [8.166, 6.448, 6.1], [7.862, 3.288, 3.934], [3.701, 9.009, 7.584], [2.935, 0.433, 7.63], [8.306, 1.963, 1.187], [1.658, 1.44, 4.184], [3.012, 0.499, 1.852], [3.948, 1.882, 2.485], [9.756, 6.754, 6.764], [9.61, 8.097, 7.885], [0.485, 1.602, 2.848], [8.99, 9.015, 5.175], [9.077, 3.585, 0.829], [3.184, 0.709, 3.59], [7.924, 8.649, 7.87], [2.814, 3.288, 2.376], [1.067, 9.729, 8.51], [3.205, 9.438, 10.508], [1.966, 9.255, 6.905], [5.803, 4.169, 2.067], [1.827, 8.634, 9.861], [8.308, 6.911, 7.774], [6.984, 1.266, 2.171], [3.052, 2.427, 3.88], [5.597, 2.319, 2.504], [6.179, 3.542, 3.659], [6.37, 4.073, 0.35], [9.012, 3.615, 2.649], [2.096, 8.236, 8.188], [3.367, 11.135, 9.563], [1.707, 11.409, 8.8], [1.33, 1.022, 1.37], [1.741, 10.372, 10.132], [1.587, 10.938, 7.119], [10.264, 8.351, 6.216], [3.415, 8.229, 9.284], [7.53, 9.23, 6.212], [4.29, 10.769, 7.946], [1.423, 3.023, 3.448], [1.254, 2.793, 1.661], [7.982, 4.753, 0.104], [3.188, 10.503, 6.556]], "H": [[4.016, 7.21, 9.437], [1.262, 1.269, 5.291], [6.76, 10.117, 6.053], [0.926, 1.022, 8.977], [10.179, 3.39, 0.423], [5.42, 10.457, 4.639], [6.53, 6.467, 1.336], [7.781, 5.255, 5.897], [5.705, 1.635, 0.137], [3.828, 0.576, 10.229], [5.024, 2.235, 10.06], [1.093, 7.902, 10.468], [7.441, 9.151, 8.833], [3.179, 2.274, 11.419], [9.841, 6.768, 4.153], [10.106, 3.77, 3.119], [6.838, 0.094, 1.988], [3.563, 11.049, 1.249], [7.798, 2.55, 10.244], [10.581, 5.896, 6.944], [5.538, 4.338, 10.956], [5.467, 9.279, 0.966], [6.946, 7.749, 4.133], [10.26, 8.122, 8.879], [7.418, 5.704, 3.75], [6.542, 1.233, 4.731], [5.373, 11.199, 7.684], [5.537, 9.533, 9.567], [8.06, 6.147, 8.653], [8.256, 5.443, 10.593], [5.902, 7.273, 6.953], [0.67, 11.356, 6.493], [11.316, 9.638, 8.49], [3.676, 2.923, 4.781], [4.403, 8.315, 6.933], [1.579, 7.042, 7.917], [8.974, 1.078, 0.713], [9.435, 5.933, 1.866]], "Si": [[3.947, 10.634, 4.662], [0.552, 7.644, 2.176], [1.058, 6.616, 4.262], [8.588, 3.582, 5.742], [0.416, 11.186, 0.039], [9.522, 11.409, 7.566], [0.968, 9.798, 3.4], [11.102, 4.842, 9.778], [5.314, 4.087, 5.384], [3.881, 4.999, 2.21], [9.843, 10.096, 3.635], [3.297, 8.836, 3.129], [4.457, 3.342, 9.272], [1.827, 6.256, 0.864], [0.7, 8.566, 5.522], [10.088, 1.429, 5.862], [10.064, 0.996, 3.554], [4.008, 6.493, 0.347], [0.996, 4.19, 0.17], [10.096, 3.09, 8.616], [8.084, 2.102, 7.555], [1.57, 5.418, 8.508], [4.184, 5.939, 5.954], [5.847, 3.066, 7.407], [10.739, 3.638, 6.393], [2.52, 4.402, 6.574], [10.712, 0.869, 9.476], [0.89, 4.367, 4.85], [3.015, 4.944, 10.272], [4.048, 8.838, 0.834], [10.697, 9.47, 1.547], [3.378, 6.617, 3.87], [3.466, 2.369, 7.435]]}}, "run_times": ["melt and quenches on learned NEPs in LAMMPS, and an anneal on PET-MAD-S 1.6, 6 runs (127 to 130 atoms): 6,274 to 7,829 s each on 4 vCPUs (AMD EPYC).", "r²SCAN+rVV10 relaxation in VASP, 6 runs (127 to 130 atoms): 808 to 2,410 s each on 16 vCPUs (AMD EPYC, Intel Xeon).", "r²SCAN response to a field in VASP, 4 runs (127 atoms): 606 to 2,048 s each on 16 vCPUs (AMD EPYC, Intel Xeon).", "r²SCAN+rVV10 force constants in VASP, 4 runs (127 atoms): 514 to 1,010 s each on 16 vCPUs (AMD EPYC).", "r²SCAN+rVV10 elastic constants in VASP, 6 runs (127 to 130 atoms): 864 to 1,824 s each on 16 vCPUs (AMD EPYC, Intel Xeon).", "HSE06 levels in VASP, 4 runs (127 atoms): 51 to 87 s each on 16 vCPUs (AMD EPYC, Intel Xeon).", "r²SCAN optical spectrum in VASP, 4 runs (127 atoms): 216 to 454 s each on 16 vCPUs (AMD EPYC, Intel Xeon).", "r²SCAN response to a field in VASP (again, by damped steps, as the Born charges had missed their sum rule), 2 runs (127 atoms): 3,078 to 5,916 s each on 16 vCPUs (AMD EPYC)."]}